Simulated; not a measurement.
{"formula": "AgTaO3", "space_group": "R3c", "property": "a U for most anions' p and metals' d shells, and the gap", "method": {"name": "ACBN0, starting from the crystal as relaxed in r²SCAN", "program": "Octopus 16.4; Quantum ESPRESSO 7.5", "run_in": "PBEsol+U by ACBN0", "as_run": ["Octopus calculated a U, less its J, for each shell below, from its own orbitals and occupations by ACBN0, self-consistently in PBEsol, without spin or spin–orbit coupling and with no atom moved."], "by_quantity": ["band gap: PBEsol with ACBN0's U's"], "in_general": "ACBN0 gives most anions' p shells and most metals' filled or filling d shells a U, from their Hartree–Fock energy, self-consistently in PBEsol without spin–orbit coupling. Its orbitals aren't orthogonalised, which can change gaps by 1 eV. A magnet starts from its ground state's order, and its orbitals' states aren't searched. On 67 crystals, four magnetic, our tests missed measured gaps by 0.5 eV on average, and by up to 2.4. Octopus calculates the U's and the bands, and Quantum ESPRESSO checks the gap with the same U's. Our own scripts read the gaps from them."}, "notes": ["Octopus calculated a U, less its J, for each shell below, from its own orbitals and occupations by ACBN0, self-consistently in PBEsol, without spin or spin–orbit coupling and with no atom moved.", "Hubbard U: Ag 4d 3.77, Ta 5d 1.00 and O 2p 5.58 eV. No other shell gets one. A state counts towards a U by its share on that shell, so the U is smaller, often by half, where the shell's band mixes with another.", "The band edges were sought on the k-mesh, and at the ground state's own edges and nearest valleys."], "values": {"band_gap_by_ACBN0_in_eV": 2.92, "mean_U_of_the_most_electronegative_anion's_p_shell_by_ACBN0_in_eV": 5.6}, "structure": {"cell": {"a": 5.522, "c": 13.766}, "sites": [["Ag", "6a", 0, 0, 0], ["Ta", "6a", 0, 0, 0.2511], ["O", "18b", -0.0006, 0.4417, 0.4982]], "relaxed_in": "r²SCAN", "starting_structure": "a measured one from the Crystallography Open Database"}, "notes_on_the_results": {"notes": ["Band gap: those U's give 2.92 eV (Quantum ESPRESSO, which checks it, gives 2.92 eV). It is indirect, and the least direct one is 3.03 eV. In plain PBEsol, on the same structure, the gap is 1.92 eV."]}, "run_times": {"this_calculation": ["Octopus, PBEsol ACBN0 self-consistent DFT+U ground state with a second run without U (10 atoms, 4×4×4 k-mesh, 34×34×34 real-space grid): 17 min on 16 vCPUs (AMD EPYC)."]}}